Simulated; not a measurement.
{"formula": "InAsSe3", "space_group": "C2/m", "property": "point defect", "of": {"defect": "Mg on In's site"}, "method": {"name": "HSE06 supercell at one k-point, with the atoms held where r²SCAN+rVV10 left them after a search in PBEsol, and corrected for its size", "program": "VASP 6.6.1, with our DFT code for the band gap and the permittivities, and pydefect 0.10.1 for the correction", "known_error": "Only two deep acceptors' levels were checked, which were 0.06 and 0.13 eV deeper than measured; it binds localised holes less deeply than our study in r²SCAN, by up to 2 eV in the widest gaps."}, "notes": ["Charges from +1 to −1 were calculated, in a supercell of 50 atoms whose images lie 10.6 Å apart. There, at one mean-value k-point, away from Γ, VASP relaxed eleven defect structures with PBEsol, and then, with r²SCAN+rVV10, the best at each charge that the defect held. A relaxation stops, often at its first step in the second functional, once it is predicted to gain under 4 meV more in the first or 8 meV in the second, and that gain is counted. One that runs out of steps may have up to 50 meV left. The size correction (after Kumagai and Oba) uses a static permittivity of 5.8 to 12.4 by axis, from our DFT code's perturbation theory with r²SCAN. That functional gives this crystal a direct gap of only 0.45 eV, so the permittivity is a rough one, from a coarse k-mesh that avoids the points of high symmetry.", "Only the nearest neighbours are listed, so longer bonds may be left out."], "caution": "The crystal's structure or ground state is in some doubt; see the notes after the results.", "values": {"host_band_gap_eV": 0.88, "stable_charges": [0, -1], "further_charges_may_be_stable": true, "transition_levels": [{"charges": "0/-1", "above_valence_band_eV": 0.18, "below_conduction_band_eV": 0.69}]}, "structure": {"cell": {"a": 16.908, "b": 3.679, "c": 10.614, "beta": 117.26}, "sites": [["In", "4i", 0.1568, 0, 0.3894], ["As", "4i", 0.441, 0, 0.2337], ["Se", "4i", 0.1451, 0, 0.9233], ["Se", "4i", 0.3182, 0, 0.4097], ["Se", "4i", 0.4313, 0, 0.8148]], "relaxed_in": "r²SCAN+rVV10", "starting_structure": "a calculated one from the Alexandria database"}, "ground_state": {"method": "r²SCAN+rVV10", "program": "our DFT code", "energy_above_hull_meV_per_atom": 102, "magnetic_order": "none"}, "notes_on_the_results": {"notes": ["VASP then ran HSE06 on three of the defect's structures and on the perfect cell, with the atoms held. Those are the states that were stable in r²SCAN or might become so, and the hybrid hasn't tested any other charge. The valence-band top is the perfect cell's highest level, moved by r²SCAN's step from its k-point to the true top, and the gap of 0.9 eV is HSE06's by our DFT code.", "As the Fermi level rises through the gap, the defect's charge goes from 0 to −1. (0/−1) lies 0.18 eV above the valence-band top and 0.69 eV below the conduction-band bottom. No positive state was found to be stable in the gap (but no starting structure put a second hole into the first one's distortion).", "Counting from the valence-band top, the study from r²SCAN+rVV10's energies, in the same gap, has (0/−1) at 0.30 eV. That study's energy at a charge of 0 isn't plain r²SCAN's, whose self-interaction tends to spread a carrier. The trapped hole's energy is taken from its orbital, as calculated in the same structure without that carrier.", "At a charge of −1, it has 5 Se at 2.65 to 2.70 Å, where In had 5 Se at 2.64 to 2.71 Å. At a charge of 0, with one unpaired electron and 71% of the atoms' spin on two Se, it has 5 Se at 2.61 to 2.73 Å, where In had 5 Se at 2.64 to 2.71 Å.", "The remaining notes are on the crystal's structure and ground state.", "In r²SCAN+rVV10, a gap as narrow as this crystal's is often half the real one, or less."]}, "run_times": {"this_property": ["Our DFT code, r²SCAN single point, 2 runs (10 atoms): 11 s (36 k-points) and 21 s (144 k-points) on 4 vCPUs (AMD EPYC).", "Our DFT code, r²SCAN single point with band energies, 2 runs (10 atoms, 81 k-points): 9 s (bands at 52 k-points) and 15 s (bands at 132 k-points) on 16 vCPUs (AMD EPYC).", "Our DFT code, r²SCAN single point with band energies, 3 runs (10 atoms, 81 k-points, bands at 10 k-points): 13 to 17 s each on 4 vCPUs (AMD EPYC), summing to 44 s.", "Our DFT code, HSE06 single point with band energies (10 atoms, 81 k-points, bands at 8 k-points): 4.2 min on 16 vCPUs (AMD EPYC).", "Our DFT code, r²SCAN single point with band energies (10 atoms, 81 k-points, bands at 4 k-points): 19 s on 4 vCPUs (Intel Xeon).", "Our DFT code, r²SCAN DFPT permittivity and Born charges with their ground state (10 atoms, 36 k-points): 2.7 min on 16 vCPUs (AMD EPYC).", "Our DFT code, r²SCAN DFPT Γ-point phonons with their ground state (10 atoms, 36 k-points): 16 min on 16 vCPUs (Intel Xeon).", "pydefect, finite-size charge corrections, 18 runs: 3 to 4 s each on 4 vCPUs (AMD EPYC), summing to 59 s.", "Its runs, timed or not, include those on the perfect crystal, and the semilocal search for the defect's structures."]}}